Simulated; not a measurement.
{"formula": "Ni3Sn4", "space_group": "R-3m", "property": "surface energy and work function", "of": {"face": "(0 0 0 1)", "termination": "Sn, with Ni at 0.97 Å beneath it as cut"}, "method": {"name": "r²SCAN on a slab", "program": "dft", "known_error": "In our r²SCAN tests, work functions were 0.2 eV too low on average and up to 0.7 (37 faces of 16 crystals), and five elements' mean surface energies within 21% of measurement; compounds' are untested."}, "notes": ["The slab has no spin, so any moment that Ni would take up at the face is left out.", "The surface stress is rough: in our test on one face of a metal, it went from 0.8 to 1.9 N/m with the mesh and the thickness.", "The cut breaks 20.6 Sn–Sn (2.99 Å) and 13.7 Ni–Sn (2.79 Å) bonds per nm², for the two new faces together.", "The slab is bare and stoichiometric. A learned potential (PET-OMat) chose its cut and starting positions, from which r²SCAN relaxed it. A reconstruction may have been missed, and no other thickness was tried.", "The values leave out spin–orbit coupling.", "The remaining notes are on the crystal's structure and ground state.", "r²SCAN puts grey tin, the reference for Sn, about 0.1 eV per atom too far below white tin, the metal (against the real difference in Mehl et al., arXiv:2010.07168). So a metal's formation energy can be about 0.1 eV too high for each Sn atom, as our fit to measured intermetallics also finds, with a wide scatter. That changes its energy above the hull only where elemental Sn is a competing phase."], "caution": "The crystal's structure or ground state is in some doubt; see the notes after the results.", "values": {"surface_energy_J_per_m2": 0.84, "work_function_eV": 3.92, "tensile_surface_stress_averaged_over_directions_N_per_m": 0.8, "outer_atoms_move_out_from_slab_middle_A": {"Sn": -0.13}}, "structure": {"cell": {"a": 4.1, "c": 26.272}, "sites": [["Ni", "3a", 0, 0, 0], ["Ni", "6c", 0, 0, 0.0951], ["Sn", "6c", 0, 0, 0.2014], ["Sn", "6c", 0, 0, 0.3789]], "relaxed_in": "r²SCAN", "starting_structure": "a calculated one from the Alexandria database", "slab": {"atoms": 14, "thickness_A": 17.5, "surface_cell": {"a": 4.1, "b": 4.1, "gamma": 120.0}}}, "ground_state": {"method": "r²SCAN", "program": "dft", "energy_above_hull_meV_per_atom": 12, "magnetic_order": "none"}, "notes_on_the_results": {"notes": ["The remaining notes are on the crystal's structure and ground state.", "Another structure of this formula, a measured one (COD 2106093) in space group C2/m, lies 5 meV per atom below the crystal."]}, "run_times": {"this_property": ["The learned potential PET-OMat, first guess at the structure, which DFT may not use (7 atoms): 9 s on 4 vCPUs (AMD EPYC).", "The learned potential PET-OMat, screening and relaxations of candidate slabs, 4 runs (at most 112 atoms): from 21 s (1 face) to 3.1 min (13 faces) on 16 vCPUs, summing to 4.8 min.", "r²SCAN relaxation in a fixed cell, 3 runs (cell with vacuum): from 11 s (14 atoms, 81 k-points, 4 steps) to 70 s (28 atoms, 36 k-points, 5 steps) on 16 vCPUs (AMD EPYC), summing to 2.1 min.", "r²SCAN single point, 4 runs: from 26 s (14 atoms, 196 k-points, cell with vacuum) to 84 s (7 atoms, 1,596 k-points) on 4 vCPUs (AMD EPYC), summing to 4.0 min.", "r²SCAN single point, 2 runs (28 atoms, 84 k-points, cell with vacuum): 71 to 72 s each on 16 vCPUs (AMD EPYC).", "Together these used 2.8 vCPU-hours.", "These runs were for 3 cuts of its faces together."]}}